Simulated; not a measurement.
{"formula": "V4MnIr5", "space_group": "P4/mmm", "property": "magnetic ground state among collinear orders", "method": {"name": "r²SCAN", "program": "dft", "known_error": "On metals of V to Ni other than oxides and halides in our tests, it told rightly whether a magnet has a net moment or is an antiferromagnet in 82 of 96, made strong magnets' net moments 14% too large on average, and gave moments to 13 of 22 that have no magnetic order. Its competing phases and elements may have used any of our builds. Put on one zero, their energies agreed within 0.13 meV per atom in nine of ten, but about one magnetic run in fifty ended in another state."}, "notes": ["The moments are spins alone, and a site's is that within a sphere whose radius is about 0.4 of its atom's shortest bond.", "A label such as V1 counts that element's sites, in the structure's order.", "The values with spin–orbit coupling rest on a further run, with no atom moved and the spins started along c. All the others leave it out.", "The polarisation is averaged over about 0.1 eV.", "Moments that are too large can reverse the polarisation's sign, as they do in iron.", "In our tests r²SCAN made most magnetic metals' net moments too large, a few by over half. A weak moment can be several times too large, and even a large one may not be real."], "caution": "Some of these results are doubtful; see the notes after them.", "structure": {"cell": {"a": 2.775, "c": 17.938}, "sites": [["V", "2g", 0, 0, 0.1989], ["V", "2g", 0, 0, 0.3999], ["Mn", "1a", 0, 0, 0], ["Ir", "1d", 0.5, 0.5, 0.5], ["Ir", "2h", 0.5, 0.5, 0.1044], ["Ir", "2h", 0.5, 0.5, 0.3004]], "relaxed_in": "r²SCAN", "starting_structure": "a calculated one from the Alexandria database"}, "values": {"magnetic_order": "ferrimagnetic", "kind_of_order_is_decided_in_this_method": true, "net_moment_μB_per_formula_unit": 2.95, "magnetisation_T": 0.25, "site_moments_μB": {"V1": [0.97, 0.37], "V2": [0.75, 0.72], "Mn": [3.77, -3.81], "Ir1": -0.03, "Ir3": -0.04}, "spin_polarisation_at_fermi_level_percent": 5, "with_spin_orbit": {"sizes_of_spin_moments_μB": {"V": {"from": 0.34, "to": 0.95}, "Mn": 3.79}, "net_spin_moment_μB_per_formula_unit": 2.97}, "without_it_on_the_same_k_points": {"sizes_of_spin_moments_μB": {"V": {"from": 0.34, "to": 0.96}, "Mn": 3.79}, "net_spin_moment_μB_per_formula_unit": 2.94}, "list_of_orders": [{"order": "the ground state's order (spins opposed in all of the Mn–Mn pairs at 2.78 Å and none at 17.87 Å)", "energy_meV_per_magnetic_atom": -63}, {"order": "spins opposed in all of the Mn–Mn pairs at 2.78 Å and all at 17.87 Å", "energy_meV_per_magnetic_atom": -43}, {"order": "spins opposed in half of the Mn–Mn pairs at 2.78 Å and none at 17.87 Å", "energy_meV_per_magnetic_atom": -40}, {"order": "spins opposed in 3/4 of the Mn–Mn pairs at 2.78 Å and half at 17.87 Å", "energy_meV_per_magnetic_atom": -31}, {"order": "parallel spins", "energy_meV_per_magnetic_atom": 0}]}, "ground_state": {"method": "r²SCAN", "program": "dft", "energy_above_hull_meV_per_atom": 35}, "notes_on_the_results": {"notes": ["By their coarse meshes of k-points, the list's energies can be several meV off.", "Spins are opposed in all of the Mn–Mn pairs at 2.78 Å and in none of the V2–V2 pairs at 2.78 Å.", "This is the lowest state found from 11 collinear starts. The list's distances and energies, per magnetic atom, are from rougher runs with fewer k-points, on the structure relaxed from parallel spins. With the two compared states relaxed and with the full k-points, this state lies 61 meV per magnetic atom below parallel spins. The list leaves out further states. The atoms that count as magnetic here are 3/4 of the V and all of the Mn."]}}